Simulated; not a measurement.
{"formula": "Ca2LaPaSe6", "space_group": "R3", "property": "spin–orbit splittings at the band edges", "method": {"name": "r²SCAN with spin–orbit coupling", "program": "dft", "known_error": "In our tests on 11 semiconductors with no atom heavier than tellurium, r²SCAN's split-off energies were typically 5% under the measured ones (in Carrier and Wei, arXiv:cond-mat/0403409), while its gaps are usually too narrow, and its spin splittings have had only one test against measurement (Sakano et al., arXiv:1205.3005)."}, "notes": ["The bands, and so the gap, were made self-consistent with spin–orbit coupling, with no atom moved.", "Coordinates of k are in the reciprocal axes of the conventional cell.", "The remaining notes are on the crystal's structure and ground state.", "Few compounds of Pa have been made, so a missing competing phase is likelier than usual.", "The gap in r²SCAN+rVV10 is typically 20 to 30% too narrow, by our tests.", "With spin–orbit coupling a gap in r²SCAN+rVV10 is usually too narrow, so it needn't be nearer the real one than the gap without."], "values": {"r²SCAN_gap_without_the_coupling_eV": 1.92, "r²SCAN_gap_with_the_coupling_eV": 1.72, "valence_top_at": "near k = (0.47, −0.04, 0.43)", "conduction_bottom_at": "near k = (0.39, 0.06, 0.92)", "valence_spin_splitting_meV": 49, "valence_spin_splitting_coefficient_α_eV_Å": 0.41, "conduction_spin_splitting_meV": 31, "conduction_spin_splitting_coefficient_α_eV_Å": 0.13}, "structure": {"cell": {"a": 7.329, "c": 19.542}, "sites": [["Ca", "3a", 0, 0, 0], ["Ca", "3a", 0, 0, 0.4911], ["La", "3a", 0, 0, 0.2001], ["Pa", "3a", 0, 0, 0.6906], ["Se", "9b", 0.0067, 0.7111, 0.5997], ["Se", "9b", 0.0356, 0.3385, 0.7648]], "relaxed_in": "r²SCAN+rVV10", "starting_structure": "a calculated one from the Alexandria database"}, "ground_state": {"method": "r²SCAN+rVV10", "program": "dft", "energy_above_hull_meV_per_atom": 87, "magnetic_order": "none"}, "notes_on_the_results": {"notes": ["Without the coupling, the conduction edge at the zone-boundary point k = (0.5, 0, 0.5) has three levels within 234 meV. With it, the second pair of levels there lies 241 meV higher than the first, and the third 335 meV higher. The closest fit to one threefold level has a split-off energy of 204 meV. That doesn't count as a value, since they may be unrelated f levels of La or Pa.", "Without the coupling, the valence edge isn't a threefold level that lies clear of the other bands, so it gets no split-off energy.", "Spins at the valence edge: the band's two branches lie 49 meV apart. The edge lies 0.064 Å⁻¹ from the zone-boundary point k = (0.5, 0, 0.5), where time reversal makes them meet, and 14 meV higher than the band there. Near that point they part by 2αk, with a linear coefficient α of 0.41 eV Å roughly along [3 3 1] and 0.09 across it. The spins keep mostly to one axis, roughly along [3 −2 1]. Their component along it makes up 97% of their squared length, with each direction of k weighted by its splitting squared. The points that are equivalent to it, or nearly, have other axes, and over them all the share is 42%. Rashba's pattern makes up 40% of the spins' squared length, with the same weights.", "Spins at the conduction edge: the band's two branches lie 31 meV apart. The edge lies 0.164 Å⁻¹ from the zone-boundary point k = (0.5, 0, 0.5), where time reversal makes them meet, and 12 meV lower than the band there. Near that point they part by 2αk, with a linear coefficient α of 0.13 eV Å along [3 0 −2], 0.07 roughly along [3 1 1], and next to nothing at right angles to both. The spins point towards the point or away from it, in a radial pattern, one way where k lies roughly along [1 −3 0] and the other way where it lies across that. Their component along any one axis makes up at most 82% of their squared length, with each direction of k weighted by its splitting squared. But the spin–orbit field that splits the branches keeps less to one axis than the spins do, since they follow it more fully along some axes than along others. The field's share, which is the largest α² over the sum of α² along α's three principal axes, is 75%, and counts as the overall share. Rashba's pattern makes up 2% of the spins' squared length, with the same weights."]}, "run_times": {"this_property": ["r²SCAN single point, 2 runs (10 atoms): 15 s (50 k-points) and 37 s (5×5×5 k-mesh) on 4 vCPUs (Intel Xeon).", "r²SCAN single point with band energies, 3 runs (10 atoms, 50 k-points): from 30 s (bands at 30 k-points) to 46 s (bands at 38 k-points) on 4 vCPUs (Intel Xeon), summing to 1.9 min.", "r²SCAN+SOC single point with band energies (10 atoms, 50 k-points, with a search for the band edges over many further k-points): 55 s on 16 vCPUs (Intel Xeon).", "Together these used 26 vCPU-minutes."]}}